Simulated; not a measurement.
{"formula": "Li8SnO6", "space_group": "R-3", "property": "refractive index and optical absorption", "method": {"name": "r²SCAN by independent particles, moved to HSE06's gap, without excitons, local fields, phonons or spin–orbit coupling", "program": "dft", "known_error": "In our tests on 54 crystals with direct gaps over 1.2 eV, it missed the refractive index measured below the gap by 3% on average, while Abbe numbers were about a quarter too high, and absorption near the edge was often only half the measured."}, "notes": ["The remaining notes are on the crystal's structure and ground state.", "The gap in r²SCAN is typically 20 to 30% too narrow, by our tests."], "values": {"refractive_index_at_long_wavelengths": 1.71, "electronic_permittivity": 2.93, "refractive_index_at_589_nm": 1.73, "refractive_index_at_589_nm_by_polarisation": {"across c": 1.72, "along c": 1.75}, "birefringence_at_long_wavelengths": 0.02, "birefringence_at_589_nm": 0.021, "abbe_number": 50, "onset_of_direct_absorption_at_1_per_μm_eV": 5.96, "onset_above_band_gap_eV": 0.05, "onset_of_direct_absorption_at_10_per_μm_eV": 6.33, "direct_absorption_at_589_nm_per_μm": 0, "efficiency_of_an_ideal_solar_cell_0.5_μm_thick_by_direct_absorption_percent": 0.0}, "structure": {"cell": {"a": 5.44, "c": 15.24}, "sites": [["Li", "6c", 0, 0, 0.3449], ["Li", "18f", -0.0195, 0.3552, 0.1205], ["Sn", "3a", 0, 0, 0], ["O", "18f", -0.0125, 0.3039, 0.9188]], "relaxed_in": "r²SCAN", "starting_structure": "a measured one from the Crystallography Open Database"}, "ground_state": {"method": "r²SCAN", "program": "dft", "energy_above_hull_meV_per_atom": 0, "magnetic_order": "none"}, "notes_on_the_results": {"notes": ["Every transition is moved up by 1.01 eV, which makes the least direct gap 5.95 eV, as in HSE06. The band gap in HSE06 is 5.92 eV, and without phonons nothing is absorbed between the two.", "The transition across r²SCAN's least direct gap, at Γ, is allowed: its Kane energy 2|p|²/m is 2.60 eV, as a mean over polarisations (0.00 across c and 7.8 along c). Another strong transition lies only 0.04 eV higher, and isn't counted.", "The polarisations' onsets lie close together: their spread, from where one reaches 1 per μm to where all do, is 0.03 eV.", "Up to 13 eV, the mean ε₂, smoothed, has peaks of 1.7 at 7.8 eV, 4.0 at 9.2 eV and 4.1 at 10.0 eV.", "The onsets share the error of HSE06's gap. In our tests on crystals other than halides to which it gave 4 to 6 eV, HSE06 missed 14 measured band gaps by 0.4 eV on average, nearly always too narrow, and 28 edges of absorption by as much, either way."]}, "run_times": {"this_property": ["HSE06 single point with band energies (15 atoms, 50 k-points, bands at 3 k-points): 14 s on 16 vCPUs (AMD EPYC).", "r²SCAN single point with independent-particle optics, 2 runs (15 atoms, 5×5×5 k-mesh): 7 s (1 k-point for the optics, 24 empty bands) and 2.4 min (35 empty bands) on 4 vCPUs (AMD EPYC).", "Together these used 14 vCPU-minutes."]}}